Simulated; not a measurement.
{"step": "Ni(CO)4* → Ni(CO)3* + CO*", "covered_by": "CH3*, 6 in the cell, or 5.7 a nm²", "face": "δ-Ni₂Si(100)", "about": "Part of a network of reactions for the thermal atomic layer deposition of Ni2Si on itself. The slab was cut from the crystal at rev-vdW-DF2's lattice (a = 5.016, b = 3.715, c = 7.040 Å), and is 6.9 Å thick, with its lowest 44% of atoms held and Ni outermost. In rev-vdW-DF2 it had the lowest surface energy, by only 1 to 3%, of 57 endings of 9 low-index faces that aren't polar, each in its smallest cell, at chemical potentials midway between those of the film's equilibria with its two neighbouring solids. In rev-vdW-DF2's tests of this slab with Cl, CO and an adatom, a finer k-mesh than the energies' moved an energy of adsorption by up to 0.007 eV (0.5%), a wider cell (where the site was the same) by 0.009 eV (0.7%), and more held layers by 0.07 eV (5.0%), where the percentages are of those energies' mean size. The film is taken to be this form of the crystal, though it may grow in another, or be amorphous.", "method": "Plane-wave PAW DFT in our DFT code. rev-vdW-DF2 made the structures and vibrations, from starts that learned potentials proposed, and r²SCAN+rVV10, optB88-vdW and RPBE are single points on those structures. optB88-vdW is close kin to rev-vdW-DF2, so their agreement shows little. RPBE has no dispersion, so it binds large fragments too weakly, to the slab and to each other. A star marks what is adsorbed. Energies are electronic, with no zero-point energy unless they say so. PET-MAD ran with D3 dispersion. The slab is Ni48Si24, with its lowest 32 atoms held, in a cell of 1.05 nm² by 25 Å, with a dipole correction. Its k-mesh is 2×2 shifted for structures and 3×3 for energies, which are extrapolated from a Gaussian smearing of 0.2 eV. Each energy had a search for lower electronic states. rev-vdW-DF2's also tested for a magnet, and the other methods have spin only where it found one. In a bond or a structure the slab's atoms are marked (s) and the layer's (l), and z is from the slab's highest atom under the layer alone. Atoms count as bonded within 1.22 times the sum of their covalent radii plus 0.1 Å, and hollows of different stacking aren't told apart. Wavenumbers are with the slab held still, so by the reduced mass the stretch of a bond to one of its atoms is too low, by up to about half where that atom is much the lighter. The layer is held still too, so the stretch of a heavy atom's bond to one of its light atoms can be several times too low. The layer's copies are spectators, and whatever the equation names is added to them. Every structure has that same count, which stay whole on the slab but are arranged anew, and its energy is taken against the layer alone, as its own search arranged it, which needn't be the lowest way. What is added can squeeze the spectators into the rest of a small cell, which can cost more than on a wide face at this coverage. Only a metal atom that is added, bare or in a complex, may bond to spectators, and not if one of its ligands is their like. Any other bond to one counts as another species, and so as another step. Whether such a layer would form, or last at a process's temperature, isn't tested here. Each reactant and product is at its lowest found, in a cell of its own with the whole layer. But Ni(CO)4* was sought by landing the free molecule, so a lower form may lie behind a barrier. A path may pass through such a form, and the values still count from the given one.", "the_layer_alone_in_rev-vdW-DF2": {"copies_by_their_bonds": {"C to 1 Ni and 1 Si": 2, "C to 2 Ni; H to 1 Ni": 2, "C to 1 Ni and 1 Si; H to 1 Ni": 2}}, "search": "The learned potential PET-MAD began 18 scans and 40 guesses with the bonds half made, tried tops in 80 further arrangements of the spectators, and refined the lowest. DFT tried 4 of its lowest paths, and a lower one may exist. Moves between sites, of the spectators too, are taken to be faster than the step.", "known_errors": ["Against 15 barriers of small molecules on Ru, Rh, Ir and NiAl, derived from measurements (three are those of functionals that match molecular beams, one of them RPBE), the mean absolute error was 0.41 eV (46% of the mean size) in rev-vdW-DF2, 0.50 (55%) in r²SCAN+rVV10, 0.35 (39%) in optB88-vdW and 0.16 (18%) in RPBE. On average rev-vdW-DF2 put the 7 from the gas 0.56 eV (77%) too low, the 5 splittings on the surface 0.29 eV (31%) too low and the 3 recombinations 0.28 eV (22%) too high. In rev-vdW-DF2, 29 differences between them of over 0.2 eV (0.87 on average) were 58% off, and 86% had the right sign. So rev-vdW-DF2 missed our pass mark (0.2 eV and 25%, with differences under 50% off and 85% right in sign). RPBE met it. Trends between faces are barely tested. No measured case had a halogen, a precursor or a large ligand, or was on Mo or a silicide.", "In all 26 whole reactions that were checked against tabulated enthalpies (of metal halides, carbonyls and RuO₄), all four methods put the way from the gaseous precursor to the film too far uphill, by a mean 1.6 to 1.9 eV a molecule (47% to 57% of the mean size). Their spread doesn't show this error, and how it's shared among the steps is unknown.", "That check is of clean faces. Among spectators only two values were checked, water's binding among O on Ru and CO's barrier to burning among O on Rh (with 0.44 of a layer, against the measured 0.5), and the mean absolute error was 0.18 eV (20% of the mean size) in rev-vdW-DF2, 0.33 (37%) in r²SCAN+rVV10, 0.18 (21%) in optB88-vdW and 0.27 (30%) in RPBE. These are too few for a pass.", "A lower arrangement may exist. A fragment that is no step's reactant has seldom had such a start.", "Of 161 random states and tops on covered faces, a search twice as long from another seed found one lower by over 0.1 eV for 29 (18%), by 1.12 eV at most, and only a higher one for 25. It found one for 1 of the 2 that had none.", "In 14 random cases with no spin in the narrower cells, VASP's r²SCAN+rVV10 gave the saddles' heights over their two ends within 0.008 eV of this program's on average (1.0% of their mean size), and 0.04 eV at worst."], "outcome": "The top is a saddle that was converged on DFT's forces, with a negative curvature along its mode. DFT relaxations from its two sides gave the structures before and after it. Those could stop at 0.05 eV/Å, so either may be a shelf and no true minimum. The saddle's mode hardly changes the reacting Ni–C distance, so it's mainly another motion, such as a turn, a slide or an approach to the slab.", "top_above_the_reactants_eV": {"covered": {"rev-vdW-DF2": 0.37, "r²SCAN+rVV10": 0.32, "optB88-vdW": 0.34, "RPBE": 0.45, "range": "0.13 eV, 35% of their mean size (0.05 eV without RPBE)"}}, "top_above_the_free_molecule_eV": {"covered": {"rev-vdW-DF2": -0.99, "r²SCAN+rVV10": -1.23, "optB88-vdW": -1.21, "RPBE": 0.66, "range": "1.89 eV, 185% of their mean size (0.24 eV without RPBE)", "signs": "differ, but only by RPBE's"}}, "entrance": {"about": "A rough estimate of what it costs to get through the layer. PET-MAD pressed the molecule through the layer onto the slab and lifted it off in several ways, and DFT relaxed only the highest point of the lowest one or two, with the height of its centre held and springs that keep its bonds from stretching far, which can raise it. A point whose layer then moved by over 0.8 Å is passed over, so the easiest way in may be lower. It lay 3.1 Å from the slab. That is no saddle, it includes any rearranging of the layer, and the factor has no entropy. In rev-vdW-DF2 it takes 0.9 eV/Å to hold it there, so it's on a steep slope, and the top lies elsewhere. The layer moved by up to 0.3 Å in that relaxation, so a point further in may lie higher.", "above_the_free_molecule_eV": {"r²SCAN+rVV10": 0.05, "optB88-vdW": 0.22, "RPBE": 1.67, "signs": "agree"}, "°C": [200, 300, 400], "log10_Boltzmann_factor": {"rev-vdW-DF2": [-3.8, -3.1, -2.7], "r²SCAN+rVV10": [-0.5, -0.4, -0.4], "optB88-vdW": [-2.4, -2.0, -1.7], "RPBE": [-17.7, -14.7, -12.5], "range": [17.2, 14.3, 12.1], "range_without_RPBE": [3.3, 2.7, 2.3]}}, "rates": {"about": "By transition-state theory, at kT/h over the highest in free energy of the top and the two sides, with no tunnelling, diffusion or count of equivalent paths. Where two fragments meet, a constant is per site, and is to be multiplied by both coverages. The adsorbate's atoms vibrate harmonically on a rigid slab, with imaginary modes and those under 50 cm⁻¹ raised to that, which understates the entropy of what is loosely bound. They leave out the layer's own vibrations and the entropy of its arrangements. The products apart have no energy here, so no rise to them is counted.", "°C": [200, 300, 400], "forward": {"rev-vdW-DF2_zero_point_change_to_the_top_eV": 0.0, "rev-vdW-DF2_prefactor_over_the_top_at_300_°C_per_s": "1.4e+12", "log10_rate_constant_per_s": {"rev-vdW-DF2": [8.3, 9.0, 9.4], "r²SCAN+rVV10": [8.7, 9.3, 9.8], "optB88-vdW": [8.6, 9.2, 9.6], "RPBE": [7.4, 8.2, 8.8], "range": [1.3, 1.1, 1.0], "range_without_RPBE": [0.4, 0.3, 0.4]}}, "from_the_gas": {"about": "Of an ideal gas that is trapped at every collision, and then either leaves or takes this step, on 15 sites a nm². It assumes a free way to where the path begins, which may be a ready hole in the layer, so the real chance may be orders of magnitude lower, as by the entrance's factor.", "collisions_per_site_and_s_at_10_Pa": [6200.0, 5600.0, 5200.0], "log10_chance_per_collision_if_the_way_in_is_free": {"rev-vdW-DF2": [0.0, 0.0, 0.0], "r²SCAN+rVV10": [0.0, 0.0, 0.0], "optB88-vdW": [0.0, 0.0, 0.0], "RPBE": [-13.6, -12.2, -11.2], "range": [13.6, 12.2, 11.2], "range_without_RPBE": [0.0, 0.0, 0.0]}}}, "in_rev-vdW-DF2": {"apart": {"Ni(CO)4*": "Ni to 2 Ni; C to 1 Ni (×2)"}, "along_the_path": {"before": {"eV_against_the_top_on_the_structures_mesh": -0.37, "parting_Ni1–C2_Å": 2.0, "bonded": "Ni to 2 Ni; C to 1 Ni (×2)"}, "top": {"eV_against_the_top_on_the_structures_mesh": 0.0, "parting_Ni1–C2_Å": 2.82, "bonded": "Ni to 2 Ni and 1 Si; C to 1 Ni (×2)"}, "after": {"eV_against_the_top_on_the_structures_mesh": -0.38, "parting_Ni1–C2_Å": 3.4, "bonded": "Ni to 2 Ni and 1 Si; C to 1 Ni (×3)"}}, "at_the_top": {"bonds_to_the_slab_Å": {"Ni1–Ni(s)": [2.5, 2.67], "Ni1–Si(s)": [2.58], "C2–Ni(s)": [1.75], "C4–Ni(s)": [1.84]}, "own_bonds_Å": {"C2–O3": 1.16, "Ni1–C4": 1.96, "C4–O5": 1.17, "Ni1–C6": 1.8, "C6–O7": 1.15, "Ni1–C8": 1.8, "C8–O9": 1.15}, "bader_charge_e": -0.48, "bader_charges_e": {"Ni1": 0.42, "C2": 0.88, "O3": -1.14, "C4": 0.79, "O5": -1.11, "C6": 0.94, "O7": -1.11, "C8": 0.95, "O9": -1.1}, "work_function_eV": {"the_layer_alone": 3.9, "with_it": 4.93}, "wavenumbers_cm-1": "18i 71 81 82 91 95 104 120 135 181 226 281 317 334 376 384 397 417 426 428 444 460 545 1839 1937 1966 2025", "to_the_nearest_spectators_Å": ["O5–H(l) 2.23", "C6–H(l) 2.42", "C6–H(l) 2.44"], "structure_Å": "Ni1 0.00 0.00 1.90; C2 -0.23 -2.80 1.64; O3 -0.10 -3.47 2.58; C4 1.94 -0.10 1.62; O5 2.80 -0.19 2.41; C6 -0.16 1.61 2.70; O7 -0.12 2.38 3.55; C8 -0.29 -0.84 3.47; O9 -0.55 -1.18 4.53; Si(s) -0.88 0.31 -0.50; Ni(s) 1.42 -0.08 -0.15; Ni(s) -0.40 -1.95 0.12; H(l) 4.95 -0.34 1.81; H(l) 1.01 3.33 1.47; H(l) -2.58 1.64 2.39"}}, "notes": ["On the clean face's lowest proposed path DFT found no saddle, as it only falls towards the products, so there is no top to compare.", "In RPBE the reactant lies above the free molecule at this structure, so barriers and rates from that state mean little there."], "doubts": ["Some of these results are doubtful; see the notes after them."], "notes_on_the_results": {"doubts": ["On PET-MAD 21 of 56 starts of Ni(CO)4* broke up, so it may split where it reaches the slab, as most of those starts put it in a ready hole in the layer. Its state is only the lowest that stayed whole.", "In rev-vdW-DF2 2 of 5 starts of Ni(CO)4* on the clean face didn't stay as they were. The lowest of those became Ni(CO)3* + CO*, 1.31 eV below the given state, which may be short-lived.", "On PET-MAD 45 of 112 starts of Ni(CO)4* on the clean face broke up, so it may split as it lands. Its state is only the lowest that stayed whole."]}, "run_times": ["a search for a fragment's layers with the learned potential PET-MAD (128 atoms): 4,449 s on 16 vCPUs (AMD EPYC).", "anneals by molecular dynamics, and relaxations with a learned potential, and not DFT (96 atoms): 133 s on one shared H100.", "relaxations with a learned potential, and not DFT (96 atoms): 2 s on one shared H100.", "rev-vdW-DF2 relaxation of a slab in our DFT code, 5 runs (96 atoms): 64 to 149 s each on 16 vCPUs (AMD EPYC, Intel Xeon).", "rev-vdW-DF2 single point on a slab in our DFT code, with a search for lower electronic states, 4 runs (96 to 105 atoms): 44 to 1,103 s each on 16 vCPUs (AMD EPYC, Intel Xeon).", "a search for a fragment's poses with the learned potential PET-MAD (81 atoms): 2,002 s on 16 vCPUs (AMD EPYC).", "a search for a step's saddles with the learned potential PET-MAD, 2 runs (81 to 105 atoms): 2,700 to 2,940 s each on 16 vCPUs (Intel Xeon).", "a search for a fragment's poses among spectators with the learned potential PET-MAD (105 atoms): 1,730 s on 16 vCPUs (Intel Xeon).", "rev-vdW-DF2 search for a saddle and its ends in our DFT code, with the learned potential PET-MAD choosing the steps (105 atoms): 11,922 s on 16 vCPUs (Intel Xeon).", "r²SCAN+rVV10 single point on a slab in our DFT code, with a search for lower electronic states, 2 runs (96 to 105 atoms): 143 to 370 s each on 16 vCPUs (AMD EPYC, Intel Xeon).", "optB88-vdW single point on a slab in our DFT code, with a search for lower electronic states, 2 runs (96 to 105 atoms): 45 to 106 s each on 16 vCPUs (AMD EPYC, Intel Xeon).", "RPBE single point on a slab in our DFT code, with a search for lower electronic states, 2 runs (96 to 105 atoms): 94 to 185 s each on 16 vCPUs (Intel Xeon).", "rev-vdW-DF2 force constants of an adsorbate by finite differences in our DFT code, 2 runs (105 atoms): 632 to 1,336 s each on 16 vCPUs (Intel Xeon)."]}